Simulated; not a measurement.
{"formula": "Sc2SbP", "space_group": "P6_3/mmc", "property": "optical response and colour of a metal", "method": {"name": "r²SCAN", "program": "dft", "known_error": "In our tests on 21 metals, its reflectance near 633 nm missed the measured one by 4 percentage points in the median, but by 19 to 28 in copper, TiN and AuAl₂, and in an earlier test by 38 in VN."}, "notes": ["The spectrum is that of independent particles, without local fields or spin–orbit coupling. The free electrons' damping isn't calculated, but taken as 0.1 eV. The transitions between bands are smeared by 0.1 eV, and their lifetimes, which would smooth peaks and dips, are left out.", "A reflectance is a flat surface's at normal incidence, and the colour is that of its mirror reflection in daylight. They and ε are means over polarisations. The film is free-standing and has that mean ε, and the sunlight is AM1.5G. The sphere is far smaller than the wavelength, and a value for a range is a mean over photon energy.", "The lowest plasmon is taken as the first energy at which ε₁ rises through zero with an ε₂ under 2, or under 5 if that zero is sharp. The strongest peak of energy loss can lie far higher. Over 8 eV ε₁ often grazes zero, so the plasmon can be many eV wide, and another zero could have counted. Its energy hasn't been tested against measurement."], "values": {"unscreened_plasma_energy_of_free_electrons_eV": 2.85, "least_unscreened_plasma_energy_over_polarisations_eV": 2.11, "polarisation_of_plasmon_and_onset": "across c", "lowest_plasmon_eV": 16.6, "interband_onset_eV": null, "reflectance_percent": {"450 nm": 49, "550 nm": 41, "633 nm": 39, "650 nm": 38}, "permittivity_at_633_nm": {"ε1": 10, "ε2": 12}, "interband_ε2": {"0.5 eV": 15, "0.75 eV": 15, "1 eV": 13, "1.25 eV": 9.8, "1.5 eV": 9.3, "2 eV": 12, "3 eV": 16, "5 eV": 7.7}, "colour_CIELAB": {"L*": 70, "a*": 0, "b*": -7, "C*": 7}, "sunlight_absorbed_by_an_opaque_piece_percent": 57, "daylight_through_a_10_nm_film_percent": 31, "width_of_hyperbolic_range_eV": 0.0, "absorption_of_a_small_sphere_in_water_um2_per_um3": {"400 to 700 nm": 11, "700 to 1350 nm": 7.2}, "mean_interband_ε2_from_800_to_2500_nm": 13}, "structure": {"cell": {"a": 3.92, "c": 13.232}, "sites": [["Sc", "4f", "1/3", "2/3", 0.6095], ["Sb", "2c", "1/3", "2/3", 0.25], ["P", "2a", 0, 0, 0]], "relaxed_in": "r²SCAN", "starting_structure": "a calculated one, made by putting other elements into a structure from the Materials Project or the Crystallography Open Database and relaxing it with the learned potential PET-OMat"}, "ground_state": {"method": "r²SCAN", "program": "dft", "energy_above_hull_meV_per_atom": 23, "magnetic_order": "none"}, "notes_on_the_results": {"notes": ["The free electrons' plasma energy is 2.85 eV (3.2 across c and 2.1 along c). The plasmon is given for light polarised across c, where the crystal conducts best. That polarisation's ε₁ first rises through zero at 1.31 eV, but with an ε₂ of 7.5 that is too damped to count as a plasmon. The lowest zero that is sharp, or has little loss, is the plasmon at 16.60 eV. By axis, the lowest plasmons are: none under 8 eV (a zero at 1.31 eV is too damped) across c and 7.23 eV (a zero at 0.46 eV is too damped) along c.", "Up to 8 eV, the mean ε₂ of the transitions between bands has local peaks of 16 at 0.6 eV and 18 at 2.8 eV. For light polarised across c, the ε₂ of the transitions between bands is already over 1 at 0.3 eV, the lowest energy that is looked at, so no onset is given. A clear window, in which it stays under 1 just above the plasmon, is looked for only where the plasmon lies under 5 eV.", "At 633 nm, by axis, ε is 10 + 7.2i across c and 11 + 21i along c. Depending on the polarisation, it reflects 33% across c and 50% along c, a contrast of 16 points by the unrounded values.", "Between 0.5 and 5 eV, a small sphere of it in water absorbs with its most prominent peak at 1.32 eV, where its cross-section for each volume is 11 μm² per μm³ and ε is 0.21 + 7.3i for the polarisation that absorbs most. By 5 eV that cross-section has risen further, to 54. The sphere's plasmon needs ε₁ near −3.5 and a small ε₂.", "From 0.46 eV to 1.31 eV, ε₁ is negative for one polarisation and positive for another, and that is the widest of several such stretches. But to count as hyperbolic it has to be larger in size than ε₂ in both, and no such range is 0.05 eV wide. Within that stretch it comes nearest at 0.48 eV, where ε is −13 + 30i across c and 2.0 + 4.3i along c."]}, "run_times": {"this_property": ["r²SCAN single point with independent-particle optics (8 atoms, 484 k-points, 115 bands, k·p interpolation between the k-points): 78 s on 4 vCPUs (AMD EPYC)."]}}